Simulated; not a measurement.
{"formula": "TlNpSe2F", "space_group": "P2_1/m", "property": "refractive index and optical absorption", "method": {"name": "r²SCAN+rVV10 by independent particles, moved to HSE06's gap, without excitons, local fields, phonons or spin–orbit coupling", "program": "dft", "known_error": "We have no test on magnets, and in our tests on 54 other crystals with direct gaps over 1.2 eV, it missed the refractive index measured below the gap by 3% on average."}, "notes": ["Spin–orbit coupling, which is left out, splits a partly filled f shell, and may change the gap and this spectrum markedly.", "The onsets share the error of HSE06's gap. We have no test on such magnets, and in our tests on four magnetic dioxides of actinides HSE06 missed the measured gap by 0.3 eV on average.", "The remaining notes are on the crystal's structure and ground state.", "A partly filled 5f shell has several states in r²SCAN, and a calculation can end in one that is up to 0.1 eV per atom above the lowest, with another gap and another ranking of the magnetic orders.", "The ground state's moments on neptunium are the spins alone, without the orbital moments that spin–orbit coupling brings. The real moments on neptunium, and their order, may be quite different, or they may vanish.", "r²SCAN puts the filled 5f levels of neptunium too high and the empty ones too low, so the real gap may be much wider than r²SCAN's.", "r²SCAN+rVV10 can choose the wrong magnetic order, or give one to a crystal that really has none."], "values": {"refractive_index_at_long_wavelengths": 2.46, "electronic_permittivity": 6.03, "refractive_index_at_589_nm": 2.78, "refractive_index_at_589_nm_by_polarisation": {"at 8° from a": 2.39, "nearly perpendicular to the ab plane": 2.86, "along b": 3.06}, "birefringence_at_long_wavelengths": 0.384, "birefringence_at_589_nm": 0.67, "abbe_number": null, "onset_of_direct_absorption_at_1_per_μm_eV": 2.12, "onset_above_band_gap_eV": 0.19, "onset_of_direct_absorption_at_10_per_μm_eV": 2.65, "direct_absorption_at_589_nm_per_μm": 0, "efficiency_of_an_ideal_solar_cell_0.5_μm_thick_by_direct_absorption_percent": 16.3}, "structure": {"cell": {"a": 7.801, "b": 4.172, "c": 8.928, "beta": 106.5}, "sites": [["Tl", "2e", 0.2286, 0.25, 0.3131], ["Np", "2e", 0.3117, 0.25, 0.8189], ["Se", "2e", 0.6593, 0.25, 0.3821], ["Se", "2e", 0.6947, 0.25, 0.9605], ["F", "2e", 0.0331, 0.25, 0.7429]], "relaxed_in": "r²SCAN+rVV10", "starting_structure": "a calculated one from the Alexandria database"}, "ground_state": {"method": "r²SCAN+rVV10", "program": "dft", "energy_above_hull_meV_per_atom": 123, "magnetic_order": "antiferromagnetic"}, "notes_on_the_results": {"notes": ["Every transition is moved up by 1.04 eV, which makes the least direct gap 2.11 eV, as in HSE06. The band gap in HSE06 is 1.93 eV, and without phonons nothing is absorbed between the two.", "The transition across r²SCAN+rVV10's least direct gap is forbidden or nearly so: its Kane energy 2|p|²/m is under 0.01 eV. The first transition at that point whose mean Kane energy is 1 eV or more lies 2.57 eV higher.", "Some polarisation reaches 1 per μm at 2.11 eV, and at 2.46 eV all of them do, a spread of 0.35 eV. The first polarisation lies perpendicular to the ab plane and the last at 12° from a, 77° apart. In between, the strongest absorption falls back to 1.3 per μm, at 2.38 eV.", "Up to 9 eV, the mean ε₂, smoothed by 0.1 eV, has a peak of 10 at 6.1 eV.", "The mean index rises by 0.2944 from 656 to 486 nm, for an Abbe number of 6.1, which doesn't count, since the crystal absorbs at or near those wavelengths.", "Sunlight (AM1.5G) offers 16.1 mA/cm² above the band gap of 1.93 eV, of which a film 500 nm thick on a mirror, with no reflection at its front, absorbs 10.9 by direct transitions. With only the radiative loss of a perfect absorber with that gap, a film's efficiency would be 16.3%.", "In a magnet one shift for all transitions is crude, and those within an ion's own shell, which colour many such crystals, are missing. Local fields would lower the index and the absorption most for light polarised perpendicular to its layers. In our tests on four layered semiconductors, that index less the one within the layers was 0.2 to 0.6 too high, so a large birefringence may be half the real one, and a small one many times too small or of the wrong sign. With Tl and Np, spin–orbit coupling could lower the edge by anything from almost nothing to about 1.2 eV, and no value from this spectrum is corrected for that. If p, d or f levels of Tl and Np form a band edge, spin–orbit coupling mixes them, which can brighten a weak or forbidden transition, though not one that parity forbids, and can shrink the spread between polarisations. r²SCAN+rVV10 misplaces the f levels of Np, so the transitions from or to them are unreliable."]}, "run_times": {"this_property": ["HSE06 single point with band energies, 2 runs (20 atoms, 15 k-points, bands at 10 k-points, spin-polarised): 17 to 19 min each on 16 vCPUs.", "PBEsol+U single point, 2 runs (20 atoms, 6 k-points, spin-polarised): 13 to 66 s each on 4 vCPUs (AMD EPYC).", "PBEsol+U search for the lowest filling of the orbitals (20 atoms, 6 k-points, spin-polarised, light settings): 2.9 min on 4 vCPUs (Intel Xeon).", "r²SCAN+rVV10 single point with independent-particle optics, 2 runs (20 atoms, 80 k-points, spin-polarised): 4.0 min (1 k-point for the optics, 79 empty bands) and 35 min (147 empty bands, k·p interpolation between the k-points) on 16 vCPUs (Intel Xeon).", "Together these used 20 vCPU-hours."]}}